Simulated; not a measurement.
{"formula": "K3PaNp2O9", "space_group": "P-3m1", "property": "relaxed structure and formation energy", "method": {"name": "r²SCAN", "program": "dft", "known_error": "On compounds of Pa to Cm in our tests, with or without rVV10, it missed over 50 measured formation enthalpies by 0.07 to 0.08 eV per atom and 147 volumes by 2.2% on average."}, "notes": ["A learned potential took the relaxation's first steps, and DFT finished it. No distortion of lower symmetry was looked for, except any that an order of spins or orbitals brings, so the crystal may be unstable against one.", "The values with spin–orbit coupling rest on a further run, with no atom moved and the spins started along c. All the others leave it out. With Pa to Cm we haven't tested the coupling's effect on the formation energy against measurement, and it can differ much between functionals and between programs.", "The hull is built from a list of measured and predicted phases of these elements, in the same method. Most of those were relaxed by a learned potential and then loosely by DFT, which in a few left the potential's cell as it was.", "In our tests the cohesive energies of Th to Cm missed by up to 1 eV per atom.", "A label such as K1 counts that element's sites, in the structure's order.", "The formation energy is relative to bcc K, tetragonal Pa, α-Np and O₂ molecules.", "Our list of phases has no other structure of this formula, so none was compared.", "Few compounds of Pa have been made, so a missing competing phase is likelier than usual.", "A partly filled 5f shell has several states in r²SCAN, and a calculation can end in one that is up to 0.1 eV per atom above the lowest, with another gap and another ranking of the magnetic orders.", "The moments on neptunium are the spins alone, without the orbital moment, which opposes the spin and is usually as large or larger. The real moments on neptunium, and their order, may be quite different, or they may vanish.", "Protactinium and neptunium have no stable isotopes, so this crystal is radioactive.", "Its two gaps alone don't show whether spin–orbit coupling has inverted the bands.", "With spin–orbit coupling a gap in r²SCAN is usually too narrow, unless the bands are inverted, so it needn't be nearer the real one than the gap without.", "r²SCAN can choose the wrong magnetic order, or give one to a crystal that really has none."], "caution": "Some of these results are doubtful; see the notes after them.", "structure": {"cell": {"a": 6.093, "c": 7.44}, "sites": [["K", "1a", 0, 0, 0], ["K", "2d", "1/3", "2/3", 0.3306], ["Pa", "1b", 0, 0, 0.5], ["Np", "2d", "1/3", "2/3", 0.8355], ["O", "3e", 0.5, 0, 0], ["O", "6i", 0.1677, 0.8323, 0.6693]], "relaxed_in": "r²SCAN", "before_relaxation": {"source": "a calculated one from the Alexandria database", "space_group": "P-3m1", "cell": {"a": 6.117, "c": 7.495}, "sites": [["K", "1a", 0, 0, 0], ["K", "2d", "1/3", "2/3", 0.3321], ["Pa", "1b", 0, 0, 0.5], ["Np", "2d", "1/3", "2/3", 0.8363], ["O", "3e", 0.5, 0, 0], ["O", "6i", 0.1681, 0.8319, 0.6692]]}}, "values": {"formation_energy_eV_per_atom": -3.104, "energy_above_hull_meV_per_atom": 26, "cohesive_energy_eV_per_atom": 5.99, "band_gap_eV": 1.0, "gap_is_direct": false, "least_direct_gap_eV": 1.05, "density_g_per_cm3": 6.71, "volume_Å3_per_atom": 15.95, "magnetic_order": "antiferromagnetic", "kind_of_order_is_decided_in_this_method": true, "net_moment_μB_per_formula_unit": 0.0, "formation_energy_with_spin_orbit_eV_per_atom": -3.134, "band_gap_with_spin_orbit_eV": 0.65, "dimensions_of_bonding": 3, "is_polar": false, "nearest_neighbours_Å": {"Np–O": 2.14, "Pa–O": 2.17, "K–O": 3.02}, "neighbours": {"K1": "12 O (6 at 3.03 and 6 at 3.05 Å) [KO₁₂ cuboctahedron]", "K2": "12 O (3 at 3.02, 6 at 3.05 and 3 at 3.07 Å) [KO₁₂ cuboctahedron]", "Pa": "6 O at 2.17 Å [PaO₆ octahedron]", "Np": "6 O at 2.14 Å [NpO₆ octahedron]", "O1": "2 Np at 2.14 Å (180° apart) and 4 K (2 at 3.02 and 2 at 3.05 Å)", "O2": "1 Np at 2.14 Å, 1 Pa at 2.17 Å and 4 K (1 at 3.03, 2 at 3.05 and 1 at 3.07 Å)"}, "shortest_distances_of_other_pairs_Å": {"K–Np": 3.68, "K–Pa": 3.72}, "lowest_mixture_of_other_formulas": [{"formula": "K2NpO4", "space_group": "I4/mmm", "share_of_atoms": 0.467, "formation_energy_eV_per_atom": -2.722, "structure_is_from": "the Materials Project"}, {"formula": "KPaO3", "space_group": "Pm-3m", "share_of_atoms": 0.333, "formation_energy_eV_per_atom": -3.368, "structure_is_from": "the Materials Project"}, {"formula": "NpO2", "space_group": "Fm-3m", "share_of_atoms": 0.2, "formation_energy_eV_per_atom": -3.689, "structure_is_from": "the Materials Project"}], "energy_above_that_mixture_meV_per_atom": 26}, "notes_on_the_results": {"notes": ["Through its 6 O, Pa shares corners with 6 Np. Through its 6 O, Np shares corners with 3 Pa and 3 Np (Np–O–Np 180°). That count leaves out K.", "In rougher runs, whose k-points may differ, another magnetic order lies only 2.4 meV per Np above the one that is given, and has a gap in r²SCAN that is about 0.4 eV narrower.", "A distortion to a lower symmetry strains the crystal by up to 0.6% and shifts atoms by up to 0.01 Å, which is averaged out in the structure that is given.", "The band gap is indirect, from L to A. The least direct gap lies at M. r²SCAN puts the filled 5f levels of neptunium too high and the empty ones too low, so the real gap may be much wider than r²SCAN's, as it was by 1.5 to 2 eV in our tests of three dioxides."]}, "run_times": {"relaxation_and_ground_state": ["The learned potential PET-OMat, first guess at the structure, which DFT may not use (15 atoms): 8 s on 4 vCPUs (Intel Xeon).", "r²SCAN single point, 14 runs (15 atoms): from 13 s (100 k-points, light settings) to 1.8 min (4×4×4 k-mesh, spin-polarised, light settings) on 4 vCPUs, summing to 10 min.", "r²SCAN single point, 32 runs (spin-polarised): from 22 s (30 atoms, 50 k-points, light settings) to 8.4 min (30 atoms, 72 k-points, light settings) on 16 vCPUs, summing to 54 min.", "r²SCAN relaxation, 4 runs (spin-polarised): from 2.2 min (15 atoms, 144 k-points, 9 steps) to 8.3 min (30 atoms, 48 k-points, 7 steps) on 16 vCPUs (Intel Xeon), summing to 17 min.", "r²SCAN single point with band energies, 2 runs (15 atoms, 144 k-points, spin-polarised): 90 s (bands at 90 k-points) and 1.7 min (bands at 46 k-points) on 16 vCPUs (Intel Xeon).", "r²SCAN single point with band energies (15 atoms, 36 k-points, bands at 11 k-points, spin-polarised): 41 s on 4 vCPUs (AMD EPYC).", "r²SCAN+SOC single point with band energies, 2 runs (15 atoms, 36 k-points): 5.6 min (bands at 11 k-points) and 19 min (with a search for the band edges over many further k-points) on 16 vCPUs (Intel Xeon).", "Together these used 27 vCPU-hours."]}}